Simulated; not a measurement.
{"formula": "PdGeTeS2", "space_group": "C2/m", "property": "lattice thermal conductivity", "of": {"temperature_K": 600}, "method": {"name": "the phonons' Boltzmann equation by relaxation times, with three-phonon and isotope scattering, and wave-like tunnelling between branches, on forces from r²SCAN+rVV10", "program": "The DFT code and phono3py 4.13, with our own scripts for the force constants", "known_error": "In our tests near 300 K, some in PBEsol, crystals that were too anharmonic for this method or had imaginary modes came out at 0.3 to 4 times the measured value."}, "notes": ["Te and S are ordered here on sites with like surroundings, over which a real sample may mix them at random. The conductivity is the ordered model's. Scattering by disorder is left out, so the disordered alloy's may be several times lower, above all where it mixes unlike masses.", "Wavevectors q are in the reciprocal axes of the conventional cell.", "The values leave out spin–orbit coupling.", "The remaining notes are on the crystal's structure and ground state.", "Without spin–orbit coupling, a narrow gap in r²SCAN+rVV10 of a compound of Sb, Te, Hg or Tl can be too wide as well as too narrow."], "caution": "Some of these results are doubtful; see the notes after them.", "values": {"conductivity_W_per_m_K": null}, "structure": {"cell": {"a": 14.721, "b": 3.57, "c": 9.661, "beta": 107.32}, "sites": [["Pd", "4i", 0.1213, 0, 0.4937], ["Ge", "4i", 0.412, 0, 0.1873], ["Te", "4i", 0.4032, 0, 0.7055], ["S", "4i", 0.131, 0, 0.9622], ["S", "4i", 0.3252, 0, 0.3391]], "relaxed_in": "r²SCAN+rVV10", "starting_structure": "a calculated one from the Open Quantum Materials Database"}, "ground_state": {"method": "r²SCAN+rVV10", "program": "dft", "energy_above_hull_meV_per_atom": 79, "magnetic_order": "none"}, "notes_on_the_results": {"notes": ["The conductivity isn't settled, since the fitted force constants give imaginary phonons, among them a long sound wave of 0.6i cm⁻¹ at q = (0, 0, 1/12) (in the Brillouin zone of C2/m), moving the atoms mostly along a, with 35% of its kinetic energy on Te, 28% on Pd, 20% on Ge and 18% on S, which may be the fit's error or a real instability.", "With the imaginary modes simply left out, phono3py gives 3.7 W/(m K) at 600 K, as a mean over directions, with principal values from 0.64 to 9.6. That is by relaxation times and tunnelling, and without four-phonon scattering. It may be far off, and counts as no value. In our test in DFT, five real crystals with modes of up to 110i cm⁻¹ came out at 0.3 to 1.9 times their measured conductivities.", "In its harmonic spectrum, by frozen waves, a mode at Γ or on the zone's boundary is too soft, beside the calculation's noise, to be sure of its frequency or that it's real."]}, "run_times": {"this_property": ["Drawing of randomly displaced supercells: 1 s on 4 vCPUs (AMD EPYC).", "r²SCAN+rVV10 single point, 128 runs: from 4 s (30 atoms, 10 k-points) to 37 s (50 atoms, 2×2×2 k-mesh) on 16 vCPUs, summing to 33 min.", "r²SCAN+rVV10 single point, 18 runs (30 atoms, 2×2×2 k-mesh): 25 to 37 s each on 4 vCPUs (Intel Xeon), summing to 9.2 min.", "r²SCAN DFPT permittivity and Born charges with their ground state (10 atoms, 120 k-points, further k-points of its own for the field's response): 3.0 min on 16 vCPUs (Intel Xeon).", "phono3py, harmonic phonons, after a fit of force constants to given forces (10 atoms, 1,190 q-points): 56 s on 16 vCPUs (AMD EPYC).", "phono3py, phonon Boltzmann transport by relaxation times with three-phonon scattering, after a fit of force constants to given forces (10 atoms, 1,190 q-points): 5.5 min on 16 vCPUs (AMD EPYC).", "Together these used 12 vCPU-hours."]}}